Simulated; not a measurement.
{"formula": "Ag3Au12Sn", "space_group": "P4/mmm", "property": "plasma frequency and Fermi velocity", "method": {"name": "r²SCAN", "program": "The DFT code and BoltzTraP2 26.3.1", "known_error": "In our tests on 28 metals, its plasma frequencies missed the measured ones by 13% in the median and were mostly too high, most of all in the magnets Fe and FeSn, at 1.7 and 2.6 times the measured."}, "notes": ["BoltzTraP2 interpolated the bands from 1224 irreducible k-points. The sums over the Fermi surface are at 300 K, without spin–orbit coupling. The plasma frequency is Drude's, unscreened. All electrons are taken to have one mean free path λ, which isn't calculated. Correlations that make electrons heavier are left out."], "structure": {"cell": {"a": 4.151, "c": 16.537}, "sites": [["Ag", "1a", 0, 0, 0], ["Ag", "2g", 0, 0, 0.2448], ["Au", "1c", 0.5, 0.5, 0], ["Au", "1d", 0.5, 0.5, 0.5], ["Au", "2h", 0.5, 0.5, 0.245], ["Au", "4i", 0, 0.5, 0.1223], ["Au", "4i", 0, 0.5, 0.3687], ["Sn", "1b", 0, 0, 0.5]], "relaxed_in": "r²SCAN", "starting_structure": "a calculated one from the Alexandria database"}, "values": {"plasma_frequency_eV": 6.58, "rms_fermi_velocity_1e5_m_per_s": 9.68, "resistivity_times_mean_free_path_1e-16_ohm_m2": 11.6, "lowest_plasma_frequency_eV": 6.4, "highest_plasma_frequency_eV": 6.66, "resistivity_times_mean_free_path_along_best_axis_1e-16_ohm_m2": 11.4, "resistivity_times_mean_free_path_along_worst_axis_1e-16_ohm_m2": 12.1}, "ground_state": {"method": "r²SCAN", "program": "dft", "energy_above_hull_meV_per_atom": 28, "magnetic_order": "none"}, "notes_on_the_results": {"notes": ["The plasma frequency is 6.66 eV in the ab plane and 6.40 along c, with a root mean square of 6.58. On their own k-mesh, these sums have 0.31 states per eV and atom at the Fermi level.", "The resistivity times λ is 11.4 × 10⁻¹⁶ Ω m² in the ab plane and 12.1 along c, with a harmonic mean of 11.6."]}, "run_times": {"this_property": ["r²SCAN single point with band energies, 11 runs (16 atoms, 196 k-points): from 21 s (bands at 84 k-points) to 1.9 min (bands at 320 k-points) on 16 vCPUs (Intel Xeon), summing to 11 min.", "BoltzTraP2, band interpolation and Boltzmann transport, 5 runs (16 atoms): from 9 s (9 bands, 40 irreducible k-points) to 25 s (10 bands, 1,224 irreducible k-points) on 4 vCPUs (Intel Xeon), summing to 78 s.", "Together these used 2.9 vCPU-hours."]}}